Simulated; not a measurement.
{"formula": "C10H6N2O4S", "space_group": "P-1", "property": "band gap", "method": {"name": "HSE06, without phonons or spin–orbit coupling, but for the values that name the coupling", "program": "dft", "known_error": ""}, "notes": ["Coordinates of k are in the reciprocal axes of the conventional cell."], "values": {"band_gap_eV": 2.45, "gap_type": "indirect", "valence_top_at": "zone-boundary point k = (0.5, 0.5, −0.5)", "conduction_bottom_at": "zone-boundary point k = (0.5, 0, 0)", "least_direct_gap_eV": 2.5, "least_direct_gap_at": "zone-boundary point k = (0.5, 0, 0)", "band_gap_with_spin_orbit_eV": 2.45}, "structure": {"cell": {"a": 4.792, "b": 10.806, "c": 10.6, "alpha": 116.05, "beta": 101.46, "gamma": 93.84}, "sites": [["C", "2i", 0.0111, 0.1732, 0.3648], ["C", "2i", 0.0184, 0.0781, 0.8185], ["C", "2i", 0.0891, 0.0702, 0.2458], ["C", "2i", 0.1116, 0.3143, 0.4153], ["C", "2i", 0.1982, 0.1493, 0.7805], ["C", "2i", 0.2791, 0.1133, 0.1822], ["C", "2i", 0.293, 0.3571, 0.3494], ["C", "2i", 0.3007, 0.3015, 0.8749], ["C", "2i", 0.378, 0.2547, 0.2358], ["C", "2i", 0.4344, 0.7388, 0.2988], ["H", "2i", 0.0488, 0.8561, 0.0847], ["H", "2i", 0.0466, 0.3909, 0.507], ["H", "2i", 0.1317, 0.8543, 0.5808], ["H", "2i", 0.349, 0.0369, 0.0925], ["H", "2i", 0.3658, 0.4663, 0.3828], ["H", "2i", 0.3863, 0.546, 0.1128], ["O", "2i", 0.2174, 0.3728, 0.9821], ["O", "2i", 0.2685, 0.7117, 0.359], ["O", "2i", 0.3118, 0.5777, 0.7723], ["O", "2i", 0.3499, 0.7933, 0.9316], ["N", "2i", 0.4145, 0.702, 0.8273], ["N", "2i", 0.4932, 0.6485, 0.1721], ["S", "2i", 0.3554, 0.0909, 0.6345]], "relaxed_in": "r²SCAN+rVV10", "starting_structure": "a measured one from the Crystallography Open Database"}, "ground_state": {"method": "r²SCAN+rVV10", "program": "dft", "energy_above_hull_meV_per_atom": 351, "band_gap_eV": 1.73, "magnetic_order": "none"}, "notes_on_the_results": {"notes": ["Spin–orbit coupling doesn't change the gap in r²SCAN on this structure, and so is taken not to change HSE06's.", "The remaining notes are on the crystal's structure and ground state.", "Its volume ends 6% smaller than in the measured structure from which it began. The calculation leaves out thermal and zero-point expansion."]}, "run_times": {"this_property": ["HSE06 single point with band energies (46 atoms, 24 k-points, bands at 4 k-points): 29 s on 32 vCPUs (AMD EPYC).", "r²SCAN single point, 2 runs (46 atoms): 7 s (24 k-points) and 18 s (96 k-points) on 16 vCPUs (AMD EPYC).", "r²SCAN single point with band energies, 2 runs (46 atoms, 24 k-points): 12 s (bands at 22 k-points) and 16 s (bands at 69 k-points) on 16 vCPUs (AMD EPYC).", "r²SCAN+SOC single point with band energies (46 atoms, 24 k-points, with a search for the band edges over many further k-points): 20 s on 16 vCPUs (AMD EPYC).", "Together these used 35 vCPU-minutes.", "Of these, the runs added for a study of the band edges with spin–orbit coupling (methods run: r²SCAN, r²SCAN+SOC) used 19 vCPU-minutes.", "A calculation may also rest on runs that weren't added for it."]}}